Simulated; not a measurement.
{"material": "amorphous CaMgO₂ on monolayer MoS₂", "family": "amorphous insulators on monolayer channels", "design": {"channel": "MoS2", "host": "Ca", "guest": "Mg", "share": 0.5, "nitrogen": 0}, "what": "one periodic stack of amorphous CaMgO₂ and monolayer MoS₂, with two interfaces", "formula": "Ca33Mg33Mo12H8O70S24", "method": "A stack is periodic, with one perfect trigonal prismatic sheet of 12 formula units between the two faces of a film of the insulator. The film was melted and quenched alone by the learned potential PET-MAD, with every mass set to 25 u, and four hydrogens on each face, which extra anions balance (two H₂O in an oxide). Restraints kept it within 21 Å, the anions apart, and each hydrogen on an anion near its face. That potential, with D3's dispersion, laid the sheet on the film and set the stack's height. Then r²SCAN+rVV10 relaxed its atoms for up to about eight steps at Γ, and r²SCAN at one other k-point lined up the sheet and the film's middle by the potentials at their atoms. The insulator's edges are medians over 6 cells of the glass alone, which PET-MAD quenched and r²SCAN relaxed. They are from PBE0 with 1/ε∞ of exact exchange, in one snapshot of PET-MAD's zero-point and 300 K vibrations. The sheet is cut from the 2H crystal, as r²SCAN+rVV10 relaxes that. Its edges are the free sheet's in HSE06, each moved as spin–orbit coupling moves r²SCAN's. The code is our DFT code, but for the crystal, the spin–orbit shifts and the glass's ε∞, which are VASP's.", "check_against_measurements": {"summary": "This method failed its check, against 20 barriers for holes by photoemission on MoS₂ and WS₂ of one or more layers. A change of insulator was 1.31 eV off (root mean square), where 0.5 was allowed and predicting no change gives 1.28. The values were 1.0 eV off, and the worst, one each of TiO₂ and ZnO, 2.5 eV. Three changes of channel on silica were 0.95 eV off, against 0.57. Six conduction edges by internal photoemission were from 0.4 eV too low to 1.4 eV too high. These figures are from before hydrogen was tethered to the anions in the melt. The channel's gap, which the barrier for electrons subtracts, is unchecked, as are the density, the permittivity and the bonds.", "properties": {}}, "caveats": ["The barriers rest on the dipoles of the film's faces, which the potential and the assumed amount of hydrogen set, and the standard errors leave that out. The potential feels no long-range field, and nothing keeps a film unpolarised. So a stack's barriers are for the film's middle, between faces whose own can differ by 2 eV. An insulator that is grown on a sheet may meet it quite differently, and its screening of the sheet's gap isn't included.", "A stack has a gap if r²SCAN gives it over 0.3 eV at its one k-point. The others are averaged in, and the mean is unsound if they are the majority.", "By our own rule, a cell is partly crystallised if its cations' strongest Bragg peak is over half a perfect crystal's. Glassy ones have 0.15 to 0.4 of it, and some lie between.", "The hybrid's gaps of these glasses can miss those of real films by about 2 eV either way. Silica's is 9.9 eV against a measured 8.9 (Afanas'ev and Stesmans, 2000).", "The quick quench leaves defects in some films, such as molecules of water, or silicon with under four anions."], "this_stack": {"electron_barrier_ev": 3.769, "hole_barrier_ev": -0.585, "r2scan_gap_at_one_k_point_ev": 0.13}, "mean_of_all_stacks": {"electron_barrier_ev": 3.368, "hole_barrier_ev": -0.182, "percent_with_a_gap": 50.0}, "partly_crystallised": false, "strongest_bragg_peak_of_the_cations": 0.212, "closest_pair_across_without_hydrogen": {"atoms": "S–O", "angstrom": 2.79}, "hydrogens_on_no_anion": 0, "oxygens_with_two_or_more_hydrogens": 0, "quench_ps": 15.3, "structure_from_learned_potential": {"lattice_angstrom": [[11.0, 0.0, 0.0], [-5.5, 9.526, 0.0], [0.0, 0.0, 26.026]], "sites_fractional": [["Mo", 0.1527, 0.6591, 0.0556], ["S", 0.8218, 0.3239, 0.9965], ["S", 0.8214, 0.3269, 0.1151], ["Mo", 0.3198, 0.9924, 0.0553], ["S", 0.9865, 0.6596, 0.9953], ["S", 0.9841, 0.6591, 0.1146], ["Mo", 0.1532, 0.1586, 0.0555], ["S", 0.8198, 0.8257, 0.9961], ["S", 0.8204, 0.826, 0.1157], ["Mo", 0.3209, 0.4925, 0.0556], ["S", 0.9866, 0.158, 0.9959], ["S", 0.9868, 0.159, 0.1146], ["Mo", 0.488, 0.8257, 0.0561], ["S", 0.1546, 0.4929, 0.9954], ["S", 0.1535, 0.4928, 0.1147], ["Mo", 0.4858, 0.3253, 0.0558], ["S", 0.1526, 0.9922, 0.9958], ["S", 0.1531, 0.9921, 0.1152], ["Mo", 0.6535, 0.6609, 0.0562], ["S", 0.3192, 0.324, 0.9962], ["S", 0.3199, 0.3254, 0.1155], ["Mo", 0.8198, 0.9912, 0.0558], ["S", 0.488, 0.6611, 0.9965], ["S", 0.4866, 0.6593, 0.1158], ["Mo", 0.6539, 0.1584, 0.0559], ["S", 0.3214, 0.8249, 0.9967], ["S", 0.3215, 0.8273, 0.115], ["Mo", 0.8196, 0.492, 0.055], ["S", 0.4876, 0.1592, 0.996], ["S", 0.4858, 0.1587, 0.1151], ["Mo", 0.9857, 0.8259, 0.0554], ["S", 0.6507, 0.4945, 0.9965], ["S", 0.6535, 0.4926, 0.1152], ["Mo", 0.9877, 0.3256, 0.0554], ["S", 0.6535, 0.9917, 0.9962], ["S", 0.6536, 0.9921, 0.116], ["O", 0.2962, 0.1441, 0.7388], ["O", 0.7433, 0.0963, 0.8348], ["O", 0.1336, 0.2678, 0.6686], ["O", 0.0187, 0.386, 0.5861], ["O", 0.6141, 0.2266, 0.2353], ["Mg", 0.8015, 0.5034, 0.8372], ["O", 0.6929, 0.3703, 0.8974], ["Mg", 0.3114, 0.2154, 0.3418], ["Ca", 0.9347, 0.3303, 0.8233], ["O", 0.9019, 0.897, 0.3534], ["Ca", 0.5395, 0.5913, 0.7185], ["Mg", 0.2192, 0.8786, 0.3762], ["Ca", 0.015, 0.5898, 0.587], ["Ca", 0.714, 0.0152, 0.538], ["O", 0.2254, 0.7677, 0.6285], ["O", 0.4, 0.2433, 0.8522], ["Mg", 0.414, 0.129, 0.2664], ["Mg", 0.0559, 0.6197, 0.7836], ["O", 0.7993, 0.5275, 0.4655], ["Ca", 0.6056, 0.2726, 0.6206], ["Mg", 0.5262, 0.8095, 0.3674], ["O", 0.8861, 0.122, 0.4794], ["Ca", 0.6443, 0.331, 0.5083], ["O", 0.7243, 0.3294, 0.7941], ["O", 0.6047, 0.14, 0.5564], ["Ca", 0.6212, 0.9791, 0.2593], ["Ca", 0.2466, 0.0213, 0.8143], ["Mg", 0.1468, 0.8943, 0.6301], ["Ca", 0.9867, 0.5741, 0.3412], ["Mg", 0.3627, 0.374, 0.5127], ["O", 0.9507, 0.8669, 0.2454], ["Mg", 0.8339, 0.6838, 0.5272], ["Ca", 0.6125, 0.5689, 0.6077], ["O", 0.5011, 0.7361, 0.2934], ["O", 0.0813, 0.2404, 0.8132], ["Ca", 0.2437, 0.4492, 0.6031], ["Mg", 0.0092, 0.7276, 0.2432], ["O", 0.0641, 0.7248, 0.4134], ["Mg", 0.8533, 0.0315, 0.3271], ["O", 0.1111, 0.6701, 0.512], ["O", 0.1563, 0.7012, 0.2127], ["Ca", 0.958, 0.3203, 0.28], ["Ca", 0.5635, 0.1452, 0.8629], ["O", 0.1836, 0.2036, 0.4913], ["O", 0.485, 0.8548, 0.5087], ["O", 0.3885, 0.4791, 0.8887], ["Mg", 0.5159, 0.6926, 0.5008], ["Mg", 0.9847, 0.5589, 0.4575], ["O", 0.1533, 0.5185, 0.317], ["O", 0.7951, 0.8832, 0.8686], ["Ca", 0.4155, 0.0342, 0.7031], ["Ca", 0.8395, 0.7223, 0.4112], ["O", 0.6596, 0.565, 0.3629], ["O", 0.7606, 0.4911, 0.58], ["Ca", 0.8226, 0.2094, 0.4069], ["O", 0.4722, 0.3543, 0.4564], ["O", 0.6746, 0.0071, 0.3516], ["O", 0.3399, 0.0673, 0.6275], ["O", 0.5696, 0.4113, 0.6896], ["O", 0.8578, 0.0934, 0.257], ["Mg", 0.8723, 0.8656, 0.6327], ["O", 0.2153, 0.0563, 0.3896], ["O", 0.696, 0.7559, 0.6679], ["Mg", 0.6806, 0.886, 0.7163], ["O", 0.6467, 0.775, 0.7825], ["Ca", 0.2899, 0.7469, 0.2832], ["O", 0.6573, 0.5654, 0.8419], ["Mg", 0.6925, 0.1399, 0.7598], ["Mg", 0.677, 0.3871, 0.2877], ["Mg", 0.4713, 0.9857, 0.46], ["O", 0.9942, 0.2051, 0.3589], ["Ca", 0.1915, 0.4194, 0.7334], ["O", 0.2018, 0.8101, 0.768], ["O", 0.6039, 0.1671, 0.4323], ["Mg", 0.1445, 0.3952, 0.3733], ["O", 0.8685, 0.0262, 0.6003], ["O", 0.0601, 0.4449, 0.432], ["O", 0.3174, 0.3894, 0.3601], ["Mg", 0.2739, 0.3231, 0.8365], ["O", 0.3847, 0.4588, 0.782], ["O", 0.9848, 0.8163, 0.5814], ["O", 0.0117, 0.4565, 0.7437], ["Ca", 0.0163, 0.0613, 0.4219], ["O", 0.8494, 0.5658, 0.272], ["Mg", 0.9047, 0.0513, 0.8141], ["Mg", 0.3133, 0.1523, 0.4542], ["O", 0.3155, 0.9391, 0.8856], ["O", 0.8861, 0.6401, 0.774], ["Ca", 0.2323, 0.7028, 0.8888], ["O", 0.8353, 0.0702, 0.738], ["Ca", 0.0641, 0.3336, 0.5045], ["Ca", 0.3835, 0.9452, 0.5645], ["Mg", 0.3459, 0.7317, 0.6695], ["Ca", 0.7346, 0.6917, 0.2873], ["O", 0.4357, 0.9765, 0.2894], ["Ca", 0.0627, 0.0927, 0.7262], ["Mg", 0.8039, 0.753, 0.8122], ["O", 0.4127, 0.3737, 0.5844], ["O", 0.0175, 0.5532, 0.8541], ["O", 0.4847, 0.0543, 0.7865], ["Ca", 0.0121, 0.0235, 0.5389], ["Mg", 0.0266, 0.8193, 0.7442], ["Mg", 0.1164, 0.8351, 0.4811], ["Ca", 0.0478, 0.0938, 0.2229], ["O", 0.429, 0.758, 0.842], ["Ca", 0.647, 0.3716, 0.3963], ["O", 0.3505, 0.5644, 0.6738], ["O", 0.8032, 0.3494, 0.3422], ["Mg", 0.5374, 0.4161, 0.8896], ["O", 0.5475, 0.4692, 0.2544], ["O", 0.4869, 0.8672, 0.7139], ["O", 0.0275, 0.9053, 0.6815], ["O", 0.5006, 0.2373, 0.3316], ["O", 0.1244, 0.799, 0.3104], ["O", 0.3917, 0.877, 0.3949], ["Ca", 0.9061, 0.2113, 0.6477], ["Ca", 0.4997, 0.3151, 0.772], ["Mg", 0.4829, 0.506, 0.4015], ["Ca", 0.2806, 0.6667, 0.4575], ["Ca", 0.332, 0.2549, 0.6582], ["Mg", 0.0685, 0.9415, 0.309], ["Ca", 0.3539, 0.4922, 0.282], ["O", 0.9959, 0.9337, 0.7948], ["Mg", 0.4987, 0.6149, 0.8288], ["O", 0.4893, 0.676, 0.4246], ["Mg", 0.6341, 0.8929, 0.8408], ["O", 0.3069, 0.9919, 0.4897], ["Mg", 0.3964, 0.8485, 0.7815], ["O", 0.6862, 0.2087, 0.6878], ["Ca", 0.7976, 0.4381, 0.7183], ["Mg", 0.5309, 0.0724, 0.356], ["O", 0.1545, 0.3442, 0.2285], ["O", 0.3174, 0.5244, 0.5159], ["O", 0.2271, 0.1173, 0.2766], ["O", 0.9539, 0.8623, 0.4776], ["O", 0.6695, 0.7026, 0.5377], ["H", 0.6404, 0.2577, 0.2006], ["H", 0.1455, 0.6464, 0.1829], ["H", 0.5534, 0.4611, 0.2178], ["H", 0.161, 0.3851, 0.1954], ["H", 0.7428, 0.3849, 0.929], ["H", 0.8273, 0.8942, 0.9035], ["H", 0.2889, 0.972, 0.9155], ["H", 0.3632, 0.4989, 0.9216]]}, "structure_after_r2scan": {"lattice_angstrom": [[11.0, 0.0, 0.0], [-5.5, 9.526, 0.0], [0.0, 0.0, 26.026]], "sites_fractional": [["Mo", 0.1257, 0.646, 0.0596], ["S", 0.7941, 0.3105, 0.0011], ["S", 0.794, 0.3124, 0.1199], ["Mo", 0.2928, 0.9782, 0.0587], ["S", 0.9585, 0.6455, 0.9995], ["S", 0.959, 0.6453, 0.1199], ["Mo", 0.1261, 0.1446, 0.0597], ["S", 0.7919, 0.8116, 0.0004], ["S", 0.7933, 0.8122, 0.121], ["Mo", 0.2929, 0.478, 0.0601], ["S", 0.9589, 0.1441, 0.9999], ["S", 0.9592, 0.1451, 0.1196], ["Mo", 0.4587, 0.812, 0.06], ["S", 0.1271, 0.4788, 0.9996], ["S", 0.1261, 0.4802, 0.119], ["Mo", 0.4587, 0.311, 0.0599], ["S", 0.1245, 0.9777, 0.9994], ["S", 0.1265, 0.9774, 0.1198], ["Mo", 0.6261, 0.6462, 0.0607], ["S", 0.292, 0.3108, 0.0001], ["S", 0.293, 0.311, 0.1201], ["Mo", 0.7922, 0.9777, 0.0603], ["S", 0.4599, 0.646, 0.0007], ["S", 0.4584, 0.6454, 0.1207], ["Mo", 0.6258, 0.1447, 0.0603], ["S", 0.2923, 0.8101, 0.9993], ["S", 0.2922, 0.8129, 0.1193], ["Mo", 0.7928, 0.4788, 0.0598], ["S", 0.4611, 0.1464, 0.9996], ["S", 0.4572, 0.1431, 0.1196], ["Mo", 0.9584, 0.8114, 0.0601], ["S", 0.6244, 0.4801, 0.0006], ["S", 0.626, 0.478, 0.1201], ["Mo", 0.9605, 0.3119, 0.0599], ["S", 0.6259, 0.9783, 0.0001], ["S", 0.6252, 0.978, 0.1206], ["O", 0.3062, 0.146, 0.7379], ["O", 0.7549, 0.1028, 0.8356], ["O", 0.1424, 0.27, 0.6684], ["O", 0.0264, 0.386, 0.5851], ["O", 0.6126, 0.2532, 0.2286], ["Mg", 0.8058, 0.5065, 0.8379], ["O", 0.6949, 0.3755, 0.9007], ["Mg", 0.3189, 0.2196, 0.3395], ["Ca", 0.9431, 0.3326, 0.8236], ["O", 0.9047, 0.8938, 0.3497], ["Ca", 0.5484, 0.5957, 0.7176], ["Mg", 0.2211, 0.8804, 0.3774], ["Ca", 0.0217, 0.5899, 0.5862], ["Ca", 0.7188, 0.018, 0.537], ["O", 0.2338, 0.7682, 0.6264], ["O", 0.4085, 0.2505, 0.852], ["Mg", 0.4231, 0.1363, 0.262], ["Mg", 0.0543, 0.6142, 0.7844], ["O", 0.8009, 0.5254, 0.4624], ["Ca", 0.6166, 0.2813, 0.6185], ["Mg", 0.5348, 0.8105, 0.3665], ["O", 0.8907, 0.1211, 0.4775], ["Ca", 0.647, 0.3351, 0.5068], ["O", 0.7294, 0.333, 0.795], ["O", 0.612, 0.1453, 0.555], ["Ca", 0.6286, 0.9645, 0.2571], ["Ca", 0.2617, 0.0301, 0.8137], ["Mg", 0.1568, 0.8967, 0.6298], ["Ca", 0.9938, 0.5781, 0.3404], ["Mg", 0.3672, 0.3726, 0.511], ["O", 0.9638, 0.8727, 0.2408], ["Mg", 0.8393, 0.6851, 0.5274], ["Ca", 0.6179, 0.573, 0.6068], ["O", 0.5095, 0.7378, 0.2924], ["O", 0.0905, 0.2459, 0.8128], ["Ca", 0.2501, 0.4488, 0.6019], ["Mg", 0.0201, 0.732, 0.2426], ["O", 0.0665, 0.724, 0.4125], ["Mg", 0.8603, 0.0326, 0.3254], ["O", 0.1127, 0.6666, 0.5108], ["O", 0.1586, 0.6887, 0.2115], ["Ca", 0.9583, 0.317, 0.2815], ["Ca", 0.5787, 0.1563, 0.8601], ["O", 0.1879, 0.2014, 0.4897], ["O", 0.4916, 0.8577, 0.5056], ["O", 0.3958, 0.4822, 0.8896], ["Mg", 0.5239, 0.6953, 0.4993], ["Mg", 0.9869, 0.5573, 0.4563], ["O", 0.1577, 0.5208, 0.3147], ["O", 0.8035, 0.8882, 0.8691], ["Ca", 0.4418, 0.0492, 0.7], ["Ca", 0.8393, 0.7208, 0.4106], ["O", 0.665, 0.5619, 0.3596], ["O", 0.769, 0.4979, 0.5778], ["Ca", 0.8273, 0.2092, 0.4061], ["O", 0.4757, 0.353, 0.4538], ["O", 0.6815, 0.0075, 0.3486], ["O", 0.3497, 0.0698, 0.6262], ["O", 0.5776, 0.4147, 0.6888], ["O", 0.8645, 0.0921, 0.2543], ["Mg", 0.8822, 0.8685, 0.6326], ["O", 0.2166, 0.0583, 0.3858], ["O", 0.7047, 0.7602, 0.6674], ["Mg", 0.6904, 0.8912, 0.7156], ["O", 0.6543, 0.7809, 0.7824], ["Ca", 0.3002, 0.7559, 0.2854], ["O", 0.6658, 0.5731, 0.8434], ["Mg", 0.7049, 0.1462, 0.7593], ["Mg", 0.6794, 0.396, 0.2873], ["Mg", 0.4764, 0.9832, 0.4546], ["O", 0.9993, 0.2066, 0.3567], ["Ca", 0.2002, 0.4245, 0.7319], ["O", 0.2068, 0.8049, 0.7813], ["O", 0.6093, 0.1651, 0.4284], ["Mg", 0.1503, 0.3974, 0.3717], ["O", 0.8746, 0.0283, 0.6], ["O", 0.0643, 0.4444, 0.4303], ["O", 0.3231, 0.3928, 0.3578], ["Mg", 0.2818, 0.3293, 0.836], ["O", 0.3929, 0.464, 0.7815], ["O", 0.9953, 0.8223, 0.58], ["O", 0.0156, 0.4546, 0.7443], ["Ca", 0.02, 0.0604, 0.4209], ["O", 0.8571, 0.5705, 0.2699], ["Mg", 0.916, 0.0565, 0.814], ["Mg", 0.3163, 0.1508, 0.4515], ["O", 0.3377, 0.9633, 0.8895], ["O", 0.8911, 0.6422, 0.7736], ["Ca", 0.235, 0.7298, 0.8779], ["O", 0.8446, 0.0756, 0.738], ["Ca", 0.0702, 0.334, 0.503], ["Ca", 0.3912, 0.9522, 0.5609], ["Mg", 0.3613, 0.7368, 0.6651], ["Ca", 0.7413, 0.6977, 0.2871], ["O", 0.4518, 0.9844, 0.2798], ["Ca", 0.0725, 0.0957, 0.7257], ["Mg", 0.8114, 0.7579, 0.8117], ["O", 0.4223, 0.3747, 0.5825], ["O", 0.0145, 0.5525, 0.8557], ["O", 0.4946, 0.0564, 0.7854], ["Ca", 0.0123, 0.0226, 0.5371], ["Mg", 0.0373, 0.8233, 0.7468], ["Mg", 0.1178, 0.8323, 0.4812], ["Ca", 0.0589, 0.1026, 0.2217], ["O", 0.4387, 0.7649, 0.8429], ["Ca", 0.6507, 0.3692, 0.3948], ["O", 0.3611, 0.5667, 0.6717], ["O", 0.8095, 0.352, 0.339], ["Mg", 0.5432, 0.4219, 0.8893], ["O", 0.5547, 0.4835, 0.2532], ["O", 0.4943, 0.8699, 0.712], ["O", 0.0368, 0.9041, 0.6826], ["O", 0.5056, 0.2373, 0.3286], ["O", 0.1334, 0.8051, 0.3092], ["O", 0.3967, 0.8771, 0.3882], ["Ca", 0.9144, 0.2136, 0.6472], ["Ca", 0.5059, 0.32, 0.7706], ["Mg", 0.4884, 0.5061, 0.3996], ["Ca", 0.2842, 0.6651, 0.4578], ["Ca", 0.3397, 0.256, 0.6565], ["Mg", 0.0794, 0.9486, 0.308], ["Ca", 0.3587, 0.4967, 0.2806], ["O", 0.0063, 0.939, 0.7958], ["Mg", 0.5059, 0.6204, 0.8284], ["O", 0.499, 0.678, 0.4231], ["Mg", 0.6435, 0.8994, 0.8409], ["O", 0.311, 0.9874, 0.484], ["Mg", 0.4074, 0.8515, 0.7798], ["O", 0.6921, 0.2133, 0.6878], ["Ca", 0.8028, 0.4422, 0.7177], ["Mg", 0.5379, 0.0735, 0.3504], ["O", 0.1577, 0.3491, 0.2259], ["O", 0.323, 0.5241, 0.514], ["O", 0.2356, 0.1243, 0.2734], ["O", 0.9574, 0.8619, 0.476], ["O", 0.6768, 0.7076, 0.5374], ["H", 0.6441, 0.3026, 0.1966], ["H", 0.1169, 0.59, 0.2046], ["H", 0.5567, 0.4601, 0.2177], ["H", 0.1611, 0.4069, 0.1976], ["H", 0.7573, 0.399, 0.9294], ["H", 0.8392, 0.8985, 0.9033], ["H", 0.3179, 0.013, 0.9156], ["H", 0.3701, 0.5184, 0.9185]]}, "definitions": "The barrier for holes is the channel's valence edge less the insulator's, and that for electrons is the insulator's conduction edge less the channel's. By our own rule, the glass's valence edge passes over one filled level for every 20 anions, which in oxides usually puts it 0.2 to 0.7 eV under the highest, and with nitrogen can put it further. Its conduction edge passes over up to as many empty levels that are spread over fewer than ten atoms.", "run_times": ["r²SCAN and HSE06 on the channel in our DFT code, 2 runs (3 to 12 atoms): 8 to 30 s each on 16 vCPUs (AMD EPYC, Intel Xeon).", "melt, quench and vibrations of the glass with PET-MAD, 6 runs (120 atoms): 2,224 to 3,639 s each on 4 vCPUs (AMD EPYC).", "r²SCAN relaxation of the glass in our DFT code, 6 runs (120 atoms): 100 to 439 s each on 16 vCPUs (AMD EPYC, Intel Xeon).", "levels of the glass in our DFT code, once with HSE06 and twice with dielectric-dependent PBE0, 6 runs (120 atoms): 294 to 620 s each on 16 vCPUs (AMD EPYC).", "melt and quench of the film with PET-MAD, 16 runs (144 atoms): 1,894 to 3,994 s each on 4 vCPUs (AMD EPYC).", "relaxation of the sheet on the film with PET-MAD and D3, 16 runs (180 atoms): 524 to 746 s each on 4 vCPUs (AMD EPYC).", "r²SCAN+rVV10 relaxation of the stack in our DFT code, 16 runs (180 atoms): 77 to 166 s each on 16 vCPUs (AMD EPYC)."]}